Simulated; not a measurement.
{"formula": "CeRh2Ge2", "space_group": "I4/mmm", "property": "surface energy and work function", "of": {"face": "(0 0 1)", "terminations": ["Ce, with Ge at 1.31 Å beneath it as cut", "Ge, with 2 Rh at 1.30 Å beneath it as cut"]}, "method": {"name": "r²SCAN on a slab", "program": "dft"}, "notes": ["The cut breaks 23.0 Ce–Ge (3.23 Å), 23.0 Ce–Rh (3.35 Å) and 5.8 Ge–Ge (2.63 Å) bonds per nm², for the two new faces together.", "The slab's two sides differ, so its energy and stress are their means, and any pair of numbers is in the order of the terminations.", "The slab is bare and stoichiometric. A learned potential (PET-OMat) chose its cut and starting positions, from which r²SCAN relaxed it, with its middle held.", "The remaining notes are on the crystal's structure and ground state.", "r²SCAN leaves the 4f electron of trivalent Ce at the Fermi level, which can make an insulator a metal. A partly filled 4f shell has several states in r²SCAN, and a calculation can end in one that is up to 0.1 eV per atom above the lowest.", "r²SCAN can give a metal moments that are too large, or that the real one lacks, and can choose the wrong order."], "caution": "Some of these results are doubtful; see the notes after them.", "values": {"mean_surface_energy_J_per_m2": null, "work_function_eV": null}, "structure": {"cell": {"a": 4.169, "c": 10.473}, "sites": [["Ce", "2a", 0, 0, 0], ["Rh", "4d", 0, 0.5, 0.25], ["Ge", "4e", 0, 0, 0.3745]], "relaxed_in": "r²SCAN", "starting_structure": "a calculated one from the Materials Project", "slab": {"atoms": 10, "thickness_A": 10.5, "surface_cell": {"a": 4.17, "b": 4.17, "gamma": 90.0}}}, "ground_state": {"method": "r²SCAN", "program": "dft", "energy_above_hull_meV_per_atom": 0, "magnetic_order": "ferromagnetic", "kind_of_order_is_decided_in_this_method": false}, "notes_on_the_results": {"notes": ["Those differ slightly, which adds to the error of any difference between the runs, and can by itself fail a check.", "The slab, or the cell that it's set against, may not have kept the crystal's state of spins and orbitals. So its figures are unreliable, and none is given as a value.", "The remaining notes are on the crystal's structure and ground state.", "Learned potentials relaxed some other structures of this formula and put them higher, and DFT didn't calculate them, so one may still be lower.", "The magnetic order is undecided, since the runs disagree on how the lowest states rank.", "The magnetic order is in doubt, since the runs that ranked the orders may have filled the orbitals differently."], "on_the_method": {"known_error": "None applies, since it gives no value."}}, "run_times": {"this_property": ["The learned potential PET-OMat, first guess at the structure, which DFT may not use (5 atoms): 8 s on 4 vCPUs (AMD EPYC).", "The learned potential PET-OMat, screening and relaxations of candidate slabs, 3 runs (at most 96 atoms): from 34 s (1 face) to 3.0 min (13 faces) on 16 vCPUs, summing to 4.2 min.", "r²SCAN relaxation in a fixed cell, 3 runs (spin-polarised, cell with vacuum): from 87 s (10 atoms, 81 k-points, 4 steps) to 33 min (30 atoms, 36 k-points, 10 steps) on 16 vCPUs (AMD EPYC), summing to 39 min.", "r²SCAN relaxation in a fixed cell (15 atoms, 81 k-points, spin-polarised, cell with vacuum, 4 steps): 11 min on 32 vCPUs (AMD EPYC).", "r²SCAN single point (10 atoms, 169 k-points, spin-polarised, cell with vacuum): 7.6 min on 4 vCPUs (AMD EPYC).", "r²SCAN single point, 2 runs (spin-polarised, cell with vacuum): 3.9 min (20 atoms, 100 k-points) and 23 min (30 atoms, 65 k-points) on 16 vCPUs (AMD EPYC).", "r²SCAN single point (15 atoms, 169 k-points, spin-polarised, cell with vacuum): 13 min on 32 vCPUs (AMD EPYC).", "r²SCAN single point (5 atoms, 13×13×13 k-mesh, spin-polarised): 31 s on 4 vCPUs (AMD EPYC).", "r²SCAN single point, 5 runs (spin-polarised): from 39 s (5 atoms, 2,873 k-points) to 90 s (20 atoms, 91 k-points, cell with vacuum) on 16 vCPUs (AMD EPYC), summing to 5.0 min.", "r²SCAN relaxation in a fixed cell, with its SCF unconverged (15 atoms, 81 k-points, spin-polarised, cell with vacuum): 5.0 min on 16 vCPUs (AMD EPYC).", "r²SCAN single point, with its SCF unconverged (15 atoms, 169 k-points, spin-polarised, cell with vacuum): 7.1 min on 16 vCPUs (AMD EPYC).", "r²SCAN relaxation in a fixed cell (20 atoms, 45 k-points, spin-polarised, cell with vacuum, 8 steps): 1.8 min on 16 vCPUs (AMD EPYC).", "Together these used 37 vCPU-hours.", "These runs were for 5 cuts of its faces together."]}}